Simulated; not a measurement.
{"series": "Loss of NMe2 from B(NMe2)ₙMe₃₋ₙ as a radical, in the gas", "what_changes": "the number of NMe2 ligands, n", "about": "These values are gathered from the members' own records, and the series may have further members that aren't given here. A pair of members is compared in the methods that have both. The methods disagree on it if two put it in opposite orders, each by more than any stated margin, and it's otherwise too close to tell if one is within that margin. Signs are counted likewise. A percentage is null where the mean size is within the margin. Agreement between methods doesn't show that they're right.", "quantities": [{"quantity": "the reaction's enthalpy at 298 K, in kJ/mol", "methods_and_checks": ["Single points, in Gaussian bases, on PBE0-D3(BJ) structures, with shared vibrational and spin–orbit terms. CCSD(T) is in a triple-zeta basis, with MP2's correction to quadruple zeta. A member may never have been made. The check that follows covers only the members that are marked as within it. On 36 measured main-group bond enthalpies (nearly all to H, halogens or alkyls, and none of them to Ga or In), ωB97M-V is off by a mean of 10 kJ/mol (3.1%), and passes the marks that were set beforehand."], "members": [{"member": "BMe2(NMe2)", "ωB97M-V": 519.6, "PBE0-D3(BJ)": 497.4, "r²SCAN-D4": 476.7, "ωB97M(2)": 524.4, "CCSD(T)": 520.2}, {"member": "BMe(NMe2)2", "ωB97M-V": 460.0, "PBE0-D3(BJ)": 434.9, "r²SCAN-D4": 414.8, "ωB97M(2)": 460.0, "CCSD(T)": 455.2}], "agreement": {"margin": 4.0, "all methods": {"on_each_member's_sign": {"agree": 2, "disagree": 0}, "on_each_pair's_order": {"agree": 1, "disagree": 0}}, "PBE0-D3(BJ) against ωB97M-V": {"on_each_member's_sign": {"agree": 2, "disagree": 0}, "on_each_pair's_order": {"agree": 1, "disagree": 0}, "mean_difference": -23.7, "mean_absolute_difference_as_percent_of_the_mean_size": 4.8, "mean_absolute_difference_in_changes_between_members_as_percent_of_their_mean_size": 4.9}, "r²SCAN-D4 against ωB97M-V": {"on_each_member's_sign": {"agree": 2, "disagree": 0}, "on_each_pair's_order": {"agree": 1, "disagree": 0}, "mean_difference": -44.1, "mean_absolute_difference_as_percent_of_the_mean_size": 9.0, "mean_absolute_difference_in_changes_between_members_as_percent_of_their_mean_size": 3.9}, "ωB97M(2) against ωB97M-V": {"on_each_member's_sign": {"agree": 2, "disagree": 0}, "on_each_pair's_order": {"agree": 1, "disagree": 0}, "mean_difference": 2.4, "mean_absolute_difference_as_percent_of_the_mean_size": 0.5, "mean_absolute_difference_in_changes_between_members_as_percent_of_their_mean_size": 8.1}, "CCSD(T) against ωB97M-V": {"on_each_member's_sign": {"agree": 2, "disagree": 0}, "on_each_pair's_order": {"agree": 1, "disagree": 0}, "mean_difference": -2.1, "mean_absolute_difference_as_percent_of_the_mean_size": 0.6, "mean_absolute_difference_in_changes_between_members_as_percent_of_their_mean_size": 9.1}}}, {"quantity": "the length of the bond that breaks, in Å", "methods_and_checks": ["Relaxed in PBE0-D3(BJ), in the DFT code. On 33 measured gas-phase bond lengths, PBE0-D3(BJ) is off by a mean of 0.009 Å (0.5%), and passes the marks that were set beforehand."], "members": [{"member": "BMe2(NMe2)", "PBE0-D3(BJ)": 1.405}, {"member": "BMe(NMe2)2", "PBE0-D3(BJ)": 1.43}]}]}